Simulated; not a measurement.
{"formula": "BaLa2MnS5", "space_group": "I4/mcm", "property": "shifts of the vibrations at Γ with pressure", "method": {"name": "harmonic modes at Γ, from force constants by displacements in r²SCAN, in cells with 2% less and more volume, with the shape and atoms relaxed, in the same magnetic order", "program": "The DFT code, with our own scripts for the modes and their slopes", "known_error": "We haven't tested a magnet's slopes against measurement, but in 14 insulators without moments, half of 62 measured slopes, all under 10 cm⁻¹ per GPa, were met within 0.4."}, "notes": ["A Grüneisen parameter is −d ln ν/d ln V, and a slope is that times the frequency over the bulk modulus, both at zero pressure and 0 K.", "In our tests, two codes' Grüneisen parameters differed by up to 0.15 for lines above 170 cm⁻¹, and mostly by up to 0.4 for those from 90 to 150, and none under 90 was compared. For a line near 90 cm⁻¹ that pressure softens fast, they were −5.9 and −4.4.", "Polar modes are taken at their transverse frequencies.", "The remaining notes are on the crystal's structure and ground state.", "r²SCAN can choose the wrong magnetic order, or give one to a crystal that really has none."], "caution": "The crystal's structure or ground state is in some doubt; see the notes after the results.", "values": {"highest_mode_slope_cm-1_per_GPa": 7.5, "highest_mode_gruneisen_parameter": 1.17, "least_gruneisen_parameter_of_modes_from_50_cm-1": 0.46, "modes": [{"frequency_cm-1": 58, "symmetry": "A2g", "allowed_in": "neither Raman nor infrared", "gruneisen_parameter": 4.2, "slope_cm-1_per_GPa": 4.1, "kinetic_energy_and_motion": "Ba 92%"}, {"frequency_cm-1": 64, "symmetry": "Eg", "allowed_in": "Raman", "gruneisen_parameter": 3.0, "slope_cm-1_per_GPa": 3.3, "kinetic_energy_and_motion": "Ba 69%, La 29%"}, {"frequency_cm-1": 70, "symmetry": "A2u", "allowed_in": "infrared", "gruneisen_parameter": 4.3, "slope_cm-1_per_GPa": 5.1, "kinetic_energy_and_motion": "Ba 76%"}, {"frequency_cm-1": 72, "symmetry": "B1g", "allowed_in": "Raman", "gruneisen_parameter": 2.7, "slope_cm-1_per_GPa": 3.3, "kinetic_energy_and_motion": "La 99%"}, {"frequency_cm-1": 73, "symmetry": "Eg", "allowed_in": "Raman", "gruneisen_parameter": 0.8, "slope_cm-1_per_GPa": 0.9, "kinetic_energy_and_motion": "La 43%, Ba 25%, Mn 24%"}, {"frequency_cm-1": 74, "symmetry": "Eu", "allowed_in": "infrared", "gruneisen_parameter": 3.0, "slope_cm-1_per_GPa": 3.7, "kinetic_energy_and_motion": "Ba 74%, La 23%"}, {"frequency_cm-1": 89, "symmetry": "B1u", "allowed_in": "neither Raman nor infrared", "gruneisen_parameter": 1.5, "slope_cm-1_per_GPa": 2.2, "kinetic_energy_and_motion": "La 99%"}, {"frequency_cm-1": 91, "symmetry": "A1u", "allowed_in": "neither Raman nor infrared", "gruneisen_parameter": 3.4, "slope_cm-1_per_GPa": 5.2, "kinetic_energy_and_motion": "S 100%"}, {"frequency_cm-1": 99, "symmetry": "Eu", "allowed_in": "infrared", "gruneisen_parameter": 1.3, "slope_cm-1_per_GPa": 2.2, "kinetic_energy_and_motion": "La 77%"}, {"frequency_cm-1": 117, "symmetry": "B2u", "allowed_in": "neither Raman nor infrared", "gruneisen_parameter": 2.7, "slope_cm-1_per_GPa": 5.3, "kinetic_energy_and_motion": "S 100%; turns MnS₄ groups"}, {"frequency_cm-1": 118, "symmetry": "Eg", "allowed_in": "Raman", "gruneisen_parameter": 2.9, "slope_cm-1_per_GPa": 5.8, "kinetic_energy_and_motion": "S 75%, Mn 15%; turns MnS₄ groups"}, {"frequency_cm-1": 119, "symmetry": "A2g", "allowed_in": "neither Raman nor infrared", "gruneisen_parameter": 2.9, "slope_cm-1_per_GPa": 5.8, "kinetic_energy_and_motion": "La 63%, S 31%; stretches La–S"}, {"frequency_cm-1": 124, "symmetry": "A1g", "allowed_in": "Raman", "gruneisen_parameter": 1.7, "slope_cm-1_per_GPa": 3.5, "kinetic_energy_and_motion": "La 99%"}, {"frequency_cm-1": 124, "symmetry": "Eu", "allowed_in": "infrared", "gruneisen_parameter": 2.4, "slope_cm-1_per_GPa": 5.1, "kinetic_energy_and_motion": "S 85%; stretches La–S"}, {"frequency_cm-1": 126, "symmetry": "Eu", "allowed_in": "infrared", "gruneisen_parameter": 2.6, "slope_cm-1_per_GPa": 5.5, "kinetic_energy_and_motion": "S 67%, La 21%; stretches La–S"}, {"frequency_cm-1": 127, "symmetry": "B2g", "allowed_in": "Raman", "gruneisen_parameter": 0.6, "slope_cm-1_per_GPa": 1.2, "kinetic_energy_and_motion": "La 50%, Mn 32%, S 18%"}, {"frequency_cm-1": 138, "symmetry": "A2u", "allowed_in": "infrared", "gruneisen_parameter": 2.1, "slope_cm-1_per_GPa": 4.9, "kinetic_energy_and_motion": "S 94%; stretches La–S"}, {"frequency_cm-1": 146, "symmetry": "B1g", "allowed_in": "Raman", "gruneisen_parameter": 2.0, "slope_cm-1_per_GPa": 5.0, "kinetic_energy_and_motion": "S 99%; bends MnS₄ groups"}, {"frequency_cm-1": 147, "symmetry": "Eg", "allowed_in": "Raman", "gruneisen_parameter": 2.2, "slope_cm-1_per_GPa": 5.4, "kinetic_energy_and_motion": "S 73%, Mn 15%; shifts MnS₄ groups"}, {"frequency_cm-1": 153, "symmetry": "B1u", "allowed_in": "neither Raman nor infrared", "gruneisen_parameter": 1.6, "slope_cm-1_per_GPa": 4.1, "kinetic_energy_and_motion": "S 99%; bends MnS₄ groups"}, {"frequency_cm-1": 155, "symmetry": "A2u", "allowed_in": "infrared", "gruneisen_parameter": 1.1, "slope_cm-1_per_GPa": 2.8, "kinetic_energy_and_motion": "S 77%"}, {"frequency_cm-1": 156, "symmetry": "A2g", "allowed_in": "neither Raman nor infrared", "gruneisen_parameter": 0.6, "slope_cm-1_per_GPa": 1.6, "kinetic_energy_and_motion": "S 68%, La 28%; turns MnS₄ groups"}, {"frequency_cm-1": 158, "symmetry": "Eu", "allowed_in": "infrared", "gruneisen_parameter": 1.2, "slope_cm-1_per_GPa": 3.1, "kinetic_energy_and_motion": "Mn 45%, S 30%, La 24%"}, {"frequency_cm-1": 175, "symmetry": "Eg", "allowed_in": "Raman", "gruneisen_parameter": 0.8, "slope_cm-1_per_GPa": 2.4, "kinetic_energy_and_motion": "S 63%, Mn 26%; bends MnS₄ groups"}, {"frequency_cm-1": 188, "symmetry": "B2g", "allowed_in": "Raman", "gruneisen_parameter": 1.88, "slope_cm-1_per_GPa": 6.0, "kinetic_energy_and_motion": "S 58%, La 32%; shifts MnS₄ groups"}, {"frequency_cm-1": 197, "symmetry": "A2u", "allowed_in": "infrared", "gruneisen_parameter": 0.56, "slope_cm-1_per_GPa": 1.9, "kinetic_energy_and_motion": "Mn 51%, La 29%, S 19%"}, {"frequency_cm-1": 205, "symmetry": "Eu", "allowed_in": "infrared", "gruneisen_parameter": 1.82, "slope_cm-1_per_GPa": 6.3, "kinetic_energy_and_motion": "S 96%; stretches La–S"}, {"frequency_cm-1": 207, "symmetry": "A1g", "allowed_in": "Raman", "gruneisen_parameter": 1.09, "slope_cm-1_per_GPa": 3.8, "kinetic_energy_and_motion": "S 100%; bends MnS₄ groups"}, {"frequency_cm-1": 209, "symmetry": "A1u", "allowed_in": "neither Raman nor infrared", "gruneisen_parameter": 1.12, "slope_cm-1_per_GPa": 4.0, "kinetic_energy_and_motion": "S 100%"}, {"frequency_cm-1": 213, "symmetry": "B2g", "allowed_in": "Raman", "gruneisen_parameter": 0.46, "slope_cm-1_per_GPa": 1.6, "kinetic_energy_and_motion": "S 47%, Mn 35%, La 18%; bends MnS₄ groups"}, {"frequency_cm-1": 241, "symmetry": "Eu", "allowed_in": "infrared", "gruneisen_parameter": 1.38, "slope_cm-1_per_GPa": 5.6, "kinetic_energy_and_motion": "S 97%; stretches La–S"}, {"frequency_cm-1": 332, "symmetry": "Eg", "allowed_in": "Raman", "gruneisen_parameter": 1.57, "slope_cm-1_per_GPa": 8.8, "kinetic_energy_and_motion": "S 80%, Mn 19%; stretches Mn–S antisymmetrically"}, {"frequency_cm-1": 353, "symmetry": "B1u", "allowed_in": "neither Raman nor infrared", "gruneisen_parameter": 0.96, "slope_cm-1_per_GPa": 5.7, "kinetic_energy_and_motion": "S 99%; stretches Mn–S symmetrically"}, {"frequency_cm-1": 356, "symmetry": "Eu", "allowed_in": "infrared", "gruneisen_parameter": 1.29, "slope_cm-1_per_GPa": 7.8, "kinetic_energy_and_motion": "S 85%; stretches Mn–S antisymmetrically"}, {"frequency_cm-1": 361, "symmetry": "A1g", "allowed_in": "Raman", "gruneisen_parameter": 0.92, "slope_cm-1_per_GPa": 5.6, "kinetic_energy_and_motion": "S 99%; stretches Mn–S symmetrically"}, {"frequency_cm-1": 363, "symmetry": "A2u", "allowed_in": "infrared", "gruneisen_parameter": 1.26, "slope_cm-1_per_GPa": 7.8, "kinetic_energy_and_motion": "S 73%, Mn 26%; stretches Mn–S antisymmetrically"}, {"frequency_cm-1": 376, "symmetry": "B2g", "allowed_in": "Raman", "gruneisen_parameter": 1.17, "slope_cm-1_per_GPa": 7.5, "kinetic_energy_and_motion": "S 78%, Mn 22%; stretches Mn–S antisymmetrically"}], "bulk_modulus_GPa": 59, "percent_change_of_axes_for_1_percent_of_volume": {"a": 0.33, "c": 0.34}}, "structure": {"cell": {"a": 8.023, "c": 13.817}, "sites": [["Ba", "4a", 0, 0, 0.25], ["La", "8h", 0.1627, 0.6627, 0], ["Mn", "4b", 0, 0.5, 0.25], ["S", "4c", 0, 0, 0], ["S", "16l", 0.1514, 0.6514, 0.3646]], "relaxed_in": "r²SCAN", "starting_structure": "a measured one from the Crystallography Open Database"}, "ground_state": {"method": "r²SCAN", "program": "dft", "energy_above_hull_meV_per_atom": 0, "magnetic_order": "antiferromagnetic"}, "notes_on_the_results": {"notes": ["A separate calculation of its harmonic spectrum, by frozen waves, found no imaginary mode at its own wavevectors.", "The remaining notes are on the crystal's structure and ground state.", "Without a U, the gap in r²SCAN of a compound with moments on an open d shell can be several times too narrow."]}, "run_times": {"this_property": ["r²SCAN relaxation in a fixed cell, 5 runs (18 atoms, 5×5×5 k-mesh, spin-polarised): from 22 s (1 step) to 50 s (4 steps) on 16 vCPUs (AMD EPYC), summing to 2.9 min.", "r²SCAN finite-difference Γ-point phonons with their ground state, 3 runs (18 atoms, 32 k-points, spin-polarised): 4.0 to 5.3 min each on 16 vCPUs (AMD EPYC), summing to 14 min.", "Together these used 4.5 vCPU-hours."]}}